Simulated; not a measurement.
{"formula": "Ca2Zn2Si3", "space_group": "Cmcm", "property": "optical response and colour of a metal", "method": {"name": "r²SCAN", "program": "dft", "known_error": "In our tests on 21 metals, its reflectance near 633 nm missed the measured one by 4 percentage points in the median, but by 19 to 28 in copper, TiN and AuAl₂, and in an earlier test by 38 in VN."}, "notes": ["The spectrum is that of independent particles, without local fields or spin–orbit coupling. The free electrons' damping isn't calculated, but taken as 0.1 eV. The transitions between bands are smeared by 0.1 eV, and their lifetimes, which would smooth peaks and dips, are left out.", "A reflectance is a flat surface's at normal incidence, and the colour is that of its mirror reflection in daylight. They and ε are means over polarisations. The film is free-standing and has that mean ε, and the sunlight is AM1.5G. The sphere is far smaller than the wavelength, and a value for a range is a mean over photon energy. The dip is the lowest clear local minimum from 390 to 750 nm, and its place is only rough.", "The lowest plasmon is taken as the first energy at which ε₁ rises through zero with an ε₂ under 2, or under 5 if that zero is sharp. The strongest peak of energy loss can lie far higher. Over 8 eV ε₁ often grazes zero, so the plasmon can be many eV wide, and another zero could have counted. Its energy hasn't been tested against measurement."], "structure": {"cell": {"a": 4.451, "b": 18.003, "c": 6.662}, "sites": [["Ca", "4c", 0, 0.0501, 0.25], ["Ca", "4c", 0, 0.8451, 0.25], ["Zn", "8f", 0, 0.3131, 0.5583], ["Si", "4c", 0, 0.2241, 0.25], ["Si", "8f", 0, 0.4412, 0.0737]], "relaxed_in": "r²SCAN", "starting_structure": "a calculated one from the Alexandria database"}, "values": {"unscreened_plasma_energy_of_free_electrons_eV": 2.53, "least_unscreened_plasma_energy_over_polarisations_eV": 1.6, "polarisation_of_plasmon_and_onset": "along a", "lowest_plasmon_eV": 14.6, "interband_onset_eV": null, "reflectance_percent": {"450 nm": 53, "550 nm": 46, "633 nm": 47, "650 nm": 48}, "permittivity_at_633_nm": {"ε1": 8.3, "ε2": 17}, "dip_in_reflectance": {"wavelength_nm": 560, "reflectance_percent": 46}, "interband_ε2": {"0.5 eV": 37, "0.75 eV": 20, "1 eV": 16, "1.25 eV": 17, "1.5 eV": 18, "2 eV": 17, "3 eV": 22, "5 eV": 6.6}, "colour_CIELAB": {"L*": 74, "a*": 2, "b*": -5, "C*": 6}, "sunlight_absorbed_by_an_opaque_piece_percent": 49, "daylight_through_a_10_nm_film_percent": 24, "width_of_hyperbolic_range_eV": 0.23, "absorption_of_a_small_sphere_in_water_um2_per_um3": {"400 to 700 nm": 11, "700 to 1350 nm": 5.3}, "mean_interband_ε2_from_800_to_2500_nm": 20}, "ground_state": {"method": "r²SCAN", "program": "dft", "energy_above_hull_meV_per_atom": 56, "magnetic_order": "none"}, "notes_on_the_results": {"notes": ["The free electrons' plasma energy is 2.53 eV (3.6 along a, 1.6 along b and 2.0 along c). The plasmon is given for light polarised along a, where the crystal conducts best. That polarisation's ε₁ first rises through zero at 1.38 eV, but with an ε₂ of 14 that is too damped to count as a plasmon. The lowest zero that is sharp, or has little loss, is the plasmon at 14.60 eV.", "Up to 8 eV, the mean ε₂ of the transitions between bands has a local peak of 23 at 2.7 eV. For light polarised along a, the ε₂ of the transitions between bands is already over 1 at 0.3 eV, the lowest energy that is looked at, so no onset is given. A clear window, in which it stays under 1 just above the plasmon, is looked for only where the plasmon lies under 5 eV.", "At 633 nm, depending on the polarisation, it reflects 45% along a, 48% along b and 48% along c, a contrast of 3 points.", "The absorption of a small sphere of it in water has no strong, clear peak between 0.5 and 5 eV, but rises to 75 μm² per μm³ by 5 eV. The sphere's plasmon needs ε₁ near −3.5 and a small ε₂.", "From 0.72 eV to 0.95 eV the crystal is hyperbolic: ε₁ is negative for one polarisation and positive for another, and in both larger in size than ε₂. The loss matters least at 0.88 eV, where ε is −23 + 19i along a, 24 + 21i along b and 7.0 + 13i along c. Its lower end is set by the positive ε₁, and just beyond it ε is 21 + 21i along b. Its upper end is set by the negative ε₁, and just beyond it ε is −16 + 16i along a."]}, "run_times": {"this_property": ["r²SCAN single point with independent-particle optics (14 atoms, 240 k-points, 120-point k-mesh for the optics, 156 bands, k·p interpolation between the k-points): 1.9 min on 4 vCPUs (AMD EPYC)."]}}